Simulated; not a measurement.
{"formula": "La6BiS4", "space_group": "Cmcm", "property": "electric field gradients and quadrupole couplings", "method": {"name": "r²SCAN+rVV10", "program": "dft", "known_error": "In our tests on 74 crystals, none a known magnet or with a U, 83 quadrupole couplings lay typically 10% from the measured ones, but small ones can be far off, and in four salts with nearly degenerate d orbitals Fe's Mössbauer splittings were mostly 1.6 to 3 times too large."}, "notes": ["The gradients are for atoms at rest. Vzz is the tensor's principal value of largest size. A coupling is the size of eQVzz/h, for the isotope's tabulated quadrupole moment Q (Stone, IAEA, INDC(NDS)-0833, 2021, and for Bi arXiv:2503.19488). A site's number counts its element's sites in the structure's order. The gradients are calculated with harder PAW data than usual, which can change the gradients at elements other than Bi by about a tenth.", "Spin–orbit coupling is left out, which can move the gradients at and beside Bi. In our tests it moved some heavy elements' by next to nothing, and Bi's in Bi₂Se₃ by over half.", "The gradients are those of the magnetic state, whose order, uneven filling of the orbitals or slight distortion can give a site a gradient or an asymmetry that the structure's symmetry forbids. Where it makes a site's atoms differ, the largest is given. An NQR line leaves out the hyperfine field of that order, which would split it."], "caution": "The crystal's structure or ground state is in some doubt; see the notes after the results.", "values": {"sites": {"La1": {"Vzz_1e21_V_per_m2": -3.73, "asymmetry": 0.48, "isotope": "139La", "quadrupole_coupling_size_MHz": 18.6, "highest_NQR_line_MHz": 3.89}, "La2": {"Vzz_1e21_V_per_m2": -8.05, "asymmetry": 0.6, "isotope": "139La", "quadrupole_coupling_size_MHz": 40.1, "highest_NQR_line_MHz": 8.27}, "La3": {"Vzz_1e21_V_per_m2": 5.37, "asymmetry": 0.27, "isotope": "139La", "quadrupole_coupling_size_MHz": 26.8, "highest_NQR_line_MHz": 5.69}, "La4": {"Vzz_1e21_V_per_m2": 3.05, "asymmetry": 0.35, "isotope": "139La", "quadrupole_coupling_size_MHz": 15.2, "highest_NQR_line_MHz": 3.22}, "Bi": {"Vzz_1e21_V_per_m2": -25.4, "asymmetry": 0.16, "Vzz_axis": "along a", "isotope": "209Bi", "quadrupole_coupling_size_MHz": 259, "highest_NQR_line_MHz": 43.1}, "S1": {"Vzz_1e21_V_per_m2": -0.74, "asymmetry": 0.64, "isotope": "33S", "quadrupole_coupling_size_MHz": 1.24, "highest_NQR_line_MHz": 0.663}, "S2": {"Vzz_1e21_V_per_m2": 0.29, "asymmetry": 0.28, "isotope": "33S", "quadrupole_coupling_size_MHz": 0.482, "highest_NQR_line_MHz": 0.244}}}, "structure": {"cell": {"a": 4.262, "b": 13.676, "c": 21.302}, "sites": [["La", "4a", 0, 0, 0], ["La", "4c", 0, 0.1576, 0.25], ["La", "8f", 0, 0.2693, 0.586], ["La", "8f", 0, 0.4596, 0.1568], ["Bi", "4c", 0, 0.8387, 0.25], ["S", "8f", 0, 0.0947, 0.1218], ["S", "8f", 0, 0.3611, 0.0376]], "relaxed_in": "r²SCAN+rVV10", "starting_structure": "a calculated one from the Alexandria database"}, "ground_state": {"method": "r²SCAN+rVV10", "program": "dft", "energy_above_hull_meV_per_atom": 45, "magnetic_order": "antiferromagnetic"}, "notes_on_the_results": {"notes": ["By Löwdin's projections, Bi's p orbital along the axis of Vzz holds 1.28 electrons, and the two across it 1.25 each on average. These counts move charge from anions to cations, so they compare only between sites with like neighbours, and to about 0.03 electron. In our tests an imbalance of under 0.2 electron followed the gradient poorly.", "At La1, La2, La3, La4, S1 and S2, a coarser mesh of k-points may change the gradient by up to a quarter, or by 0.04 × 10²¹ V/m² where it is small.", "The remaining notes are on the crystal's structure and ground state.", "Only some starts reach its moments, and DFT often gives such a metal moments that the real one lacks, so this one's may not be real."]}, "run_times": {"this_property": ["r²SCAN+rVV10 single point with electric field gradients (44 atoms, 84 k-points, spin-polarised, 800 eV cutoff): 15 min on 32 vCPUs (AMD EPYC).", "r²SCAN+rVV10 single point with electric field gradients (44 atoms, 40 k-points, spin-polarised, 800 eV cutoff): 19 min on 16 vCPUs (Intel Xeon).", "r²SCAN+rVV10 single point, 2 runs (44 atoms, 80 k-points, spin-polarised): 11 min each on 16 vCPUs (Intel Xeon).", "Together these used 19 vCPU-hours."]}}